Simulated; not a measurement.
{"formula": "FrTl3Cl4", "space_group": "Cmmm", "property": "relaxed structure and formation energy", "method": {"name": "r²SCAN+rVV10", "program": "our DFT code", "known_error": "On compounds with a large volume per atom in our tests, it missed measured formation enthalpies by 0.06 eV per atom and volumes by 1.7% on average."}, "notes": ["A learned potential took the relaxation's first steps, and DFT finished it. No distortion of lower symmetry was looked for, except any that an order of spins or orbitals brings, so the crystal may be unstable against one.", "The values with spin–orbit coupling rest on a further run, with no atom moved. All the others leave it out. In our tests on six compounds, our DFT code and VASP differed by 0.01 eV per atom on average in the coupling's effect on the formation energy.", "The hull is built from a list of measured and predicted phases of these elements, in the same method. Most of those were relaxed by a learned potential and then loosely by DFT, which in a few left the potential's cell as it was.", "A label such as Tl1 counts that element's sites, in the structure's order.", "The formation energy is relative to bcc Fr (a calculated form, as the solid has never been made), hcp Tl and Cl₂ molecules.", "Our list of phases has no other structure of this formula, so none was compared.", "Nearly all the compounds of Fr from which the hull is built are copies of like elements' compounds, so a missing competing phase is likelier than usual.", "Francium has no stable isotope, so this crystal is radioactive.", "Without spin–orbit coupling, the gap in r²SCAN+rVV10 of a halide of Tl or Pb is typically about 10% too narrow.", "With spin–orbit coupling a gap in r²SCAN+rVV10 is usually too narrow, so it needn't be nearer the real one than the gap without."], "structure": {"cell": {"a": 9.257, "b": 13.084, "c": 4.625}, "sites": [["Fr", "2a", 0, 0, 0], ["Tl", "2b", 0.5, 0, 0], ["Tl", "4f", 0.25, 0.25, 0.5], ["Cl", "4h", 0.2694, 0, 0.5], ["Cl", "4i", 0, 0.259, 0]], "relaxed_in": "r²SCAN+rVV10", "before_relaxation": {"source": "a guess, made by putting other elements into another crystal's structure, with its cell estimated from like compounds, by learned potentials and a fit to DFT's volumes", "space_group": "Cmmm", "cell": {"a": 9.348, "b": 13.223, "c": 4.684}, "sites": [["Fr", "2a", 0, 0, 0], ["Tl", "2b", 0.5, 0, 0], ["Tl", "4f", 0.25, 0.25, 0.5], ["Cl", "4h", 0.2647, 0, 0.5], ["Cl", "4i", 0, 0.257, 0]]}}, "values": {"formation_energy_eV_per_atom": -1.418, "energy_above_hull_meV_per_atom": 60, "band_gap_eV": 3.1, "gap_is_direct": false, "least_direct_gap_eV": 3.19, "density_g_per_cm3": 5.8, "volume_Å3_per_atom": 35.01, "magnetic_order": "none", "formation_energy_with_spin_orbit_eV_per_atom": -1.351, "band_gap_with_spin_orbit_eV": 2.77, "least_direct_gap_with_spin_orbit_eV": 2.87, "dimensions_of_bonding": 3, "is_polar": false, "nearest_neighbours_Å": {"Tl–Cl": 3.15, "Fr–Cl": 3.39}, "neighbours": {"Fr": "6 Cl (2 at 3.39 and 4 at 3.40 Å) [FrCl₆ octahedron, angles 86 to 94°]", "Tl1": "6 Cl at 3.15 Å [TlCl₆ octahedron, angles 85 to 95°]", "Tl2": "6 Cl (4 at 3.27 and 2 at 3.28 Å) [TlCl₆ octahedron, angles 86 to 94°]", "Cl1": "4 Tl (2 at 3.15 and 2 at 3.28 Å) and 2 Fr at 3.40 Å", "Cl2": "5 Tl (1 at 3.15 and 4 at 3.27 Å) and 1 Fr at 3.39 Å"}, "lowest_mixture_of_other_formulas": [{"formula": "TlCl", "space_group": "Pm-3m", "share_of_atoms": 0.75, "formation_energy_eV_per_atom": -1.214, "structure_is_from": "the Materials Project"}, {"formula": "FrCl", "space_group": "Pm-3m", "share_of_atoms": 0.25, "formation_energy_eV_per_atom": -2.266, "structure_is_by_analogy": true}], "energy_above_that_mixture_meV_per_atom": 60}, "notes_on_the_results": {"notes": ["Through its 6 Cl, Tl1 shares edges with 10 Tl. Through its 6 Cl, Tl2 shares edges with 8 Tl, and corners with 6 Tl (Tl–Cl–Tl 174 to 176°). That count leaves out Fr.", "The relaxed crystal is itself among the listed phases, one built by analogy with a form of CsTl₃Cl₄.", "No moments survive from a start with parallel spins.", "The band gap is indirect, from the zone-boundary point k = (0.5, 0.5, 0.5) to the zone-boundary point k = (0, 1, 0.5). The least direct gap lies at the zone-boundary point k = (0, 1, 0.5). Here k is in the reciprocal axes of the conventional cell."]}, "run_times": {"relaxation_and_ground_state": ["The learned potential PET-MAD, first guess at the structure, which DFT may not use (8 atoms): 11 s on 4 vCPUs (AMD EPYC).", "Our DFT code, r²SCAN+rVV10 single point, 2 runs (8 atoms): 11 s (24 k-points) and 44 s (32 k-points, spin-polarised) on 4 vCPUs.", "Our DFT code, r²SCAN+rVV10 relaxation (8 atoms, 32 k-points, 5 steps): 74 s on 4 vCPUs (Intel Xeon).", "Our DFT code, r²SCAN+rVV10 relaxation (8 atoms, 128 k-points, 6 steps): 36 s on 16 vCPUs (Intel Xeon).", "Our DFT code, r²SCAN+rVV10 single point with band energies (8 atoms, 32 k-points, bands at 79 k-points): 8 s on 16 vCPUs (Intel Xeon).", "Our DFT code, r²SCAN+rVV10 single point with band energies (8 atoms, 32 k-points, bands at 53 k-points): 32 s on 4 vCPUs (Intel Xeon).", "Our DFT code, r²SCAN+rVV10+SOC single point with band energies, 2 runs (8 atoms, 24 k-points): 30 s (bands at 9 k-points) and 3.0 min (with a search for the band edges over many further k-points) on 16 vCPUs (Intel Xeon).", "Together these used 79 vCPU-minutes."]}}